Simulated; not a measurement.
{"formula": "CrNiB3", "space_group": "Cmcm", "property": "orbital make-up of the electronic states", "method": {"name": "r²SCAN, with Löwdin's projections of the states", "program": "our DFT code", "known_error": "In our tests on 61 crystals, our DFT code and VASP agreed within 0.05 eV on a centre and 1 point on a share nine times in ten, but another choice of orbitals often changes a share by 10 to 60% of itself, and typically moves a centre by 0.1 eV, or by 0.3 for an early metal's d and 0.7 for a metal's p."}, "notes": ["Our DFT code projects the states on free atoms' orbitals, made orthogonal by Löwdin's method, and our own script averages over energy, so counts and shares are approximate.", "A shell's centre is the mean energy of the middle 80% of its filled states, over all its element's atoms, and its marks are the means around their 10% and 90% points. Its count includes its share of the bonds, so a formally empty shell has one too.", "Energies are from the Fermi level, and states are counted down to −12 eV, or −17 for Cr 3d and B 2p. A shell may have gaps between its marks, so its centre is a mean and needn't be a level. Weight in a distant band can pull a mark far out, and the centre too.", "Densities of states are of both spins, and are converged to about 5%, except beside narrow peaks and in dips. Those at the Fermi level are averaged over about 0.1 eV, so beside a steep edge they take in its tail.", "The rest of the states lies in shells that aren't named, such as most elements' outer s, or in no orbital, as between the atoms. Most metals' empty p shells aren't projected on, so their neighbours' counts and shares take in part of that weight.", "The remaining notes are on the crystal's structure and ground state.", "r²SCAN puts the magnetic metals Cr, Fe and Co too low in energy beside many of their compounds, so one that has been made can seem unstable, most of all where that element is among its competing phases.", "r²SCAN can give a metal moments that are too large, or that the real one lacks, and can choose the wrong order."], "values": {"filled_shells": {"Cr 3d": {"electrons_per_atom": 5.0, "centre_eV": -2.93, "lower_mark_eV": -7.6, "upper_mark_eV": -0.6}, "Ni 3d": {"electrons_per_atom": 8.7, "centre_eV": -3.01, "lower_mark_eV": -5.3, "upper_mark_eV": -1.4}, "B 2p": {"electrons_per_atom": 2.6, "centre_eV": -6.03, "lower_mark_eV": -10.8, "upper_mark_eV": -2.5}}, "states_at_the_fermi_level_per_eV_per_atom": 0.28, "mean_states_per_eV_per_atom_in_ranges_from_the_fermi_level": {"−1.5 to 0 eV": 0.43, "−0.3 to 0 eV": 0.26, "0 to 0.3 eV": 0.34, "0 to 1.5 eV": 0.38}, "shares_at_the_fermi_level_percent": {"Cr 3d": 41, "Ni 3d": 35, "B 2p": 21, "the rest": 4}, "states_at_the_fermi_level_per_eV_per_atom_of_its_element": {"Cr 3d": 0.58, "Ni 3d": 0.5, "B 2p": 0.097}}, "structure": {"cell": {"a": 3.032, "b": 17.439, "c": 2.959}, "sites": [["Cr", "4c", 0, 0.0719, 0.25], ["Ni", "4c", 0, 0.7932, 0.25], ["B", "4c", 0, 0.3778, 0.25], ["B", "4c", 0, 0.4751, 0.25], ["B", "4c", 0, 0.6744, 0.25]], "relaxed_in": "r²SCAN", "starting_structure": "a calculated one, made by putting other elements into a structure from the Materials Project or the Crystallography Open Database and relaxing it with the learned potential PET-OMat"}, "ground_state": {"method": "r²SCAN", "program": "our DFT code", "energy_above_hull_meV_per_atom": 6, "magnetic_order": "antiferromagnetic"}, "notes_on_the_results": {"notes": ["Within 1.5 eV of the Fermi level the density of states, per eV and atom and averaged over about 0.1 eV, is highest (0.74) at −0.95 eV. It stays above half of that from −1.38 to −0.73 eV. Within 1.5 eV of the Fermi level it is lowest (0.26) at −0.10 eV."]}, "run_times": {"this_property": ["Our DFT code, r²SCAN single point with density of states (20 atoms, 432 k-points, 1,936-point k-mesh for the density of states, spin-polarised): 89 s on 16 vCPUs (Intel Xeon)."]}}